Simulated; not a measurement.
{"material": "amorphous In₅₁Sn₄₉ oxide", "family": "amorphous oxide semiconductors", "design": {"base": "In", "second": "Sn", "second_percent": 49, "third": null, "third_percent": 0, "fourth": null, "fourth_percent": 0}, "nominal_atomic_percent": {"In": 18.58, "O": 63.57, "Sn": 17.85}, "method": "One cell of this glass, which learned potentials quenched from the melt and DFT then relaxed. One cell's values scatter about the glass's. Springs kept the hot anions from pairing. So fast a quench leaves more disorder than a real glass has, and the composition may really crystallise or unmix. VASP then calculated the cells in r²SCAN+rVV10 at one k-point, without spin. A cell counts as relaxed if no force is over 0.15 eV/Å. A learned potential proposes how the ions follow a strain or a field, and directions in which it slides are pinned. That can leave one cell's modulus a fifth too high. The moduli are Voigt's averages, an upper bound. Neighbours are counted within 1.32 times the cation's usual distance to its three nearest anions, and their means are over the cations. The mean bond length averages each kind of bond's median. The formation energy is from the elements' crystals and molecules, whose runs had their own cutoff and k-meshes, with no correction. The electrons' responses are plain r²SCAN's. The spectrum is of independent electrons on a finer mesh, with the empty bands raised by HSE06's shift. Tauc's line is fitted where α is 30,000 to 200,000 per cm, and no gap is given where it ends well below the cells' lowest transitions. The index is at 633 nm, from ε∞ in a finite field, with that spectrum's dispersion.", "check_against_measurements": {"summary": "Against measurements on dense films and bulk glasses of oxides and oxynitrides, this method's mean error, and its root-mean-square error in a change, were: density 1% low and 5% (45 cases); Young's modulus 18% low and 21% (29 cases); index 1% high and 3% (34 cases); dielectric constant κ 3% low and 37% (76 cases); Tauc gap 13% low and 23% (31 cases, and 1 with no value). Over amorphous materials of all sorts, they were 1% high and 2% for 50 bond lengths, and 1% high and 13% for 53 coordination numbers. No formation energy or thermal conductivity was compared.", "properties": {"density": {"bar": "met", "least_change_taken_as_resolved": "12%"}, "Young's modulus": {"bar": "missed, with an error in a change of 21% (23% among films), against a bar of 11% and 64% for predicting no change", "least_change_taken_as_resolved": "26%"}, "refractive index": {"bar": "missed, with an error in a change of 4.1% among films, against a bar of 3.5% and 19% for predicting no change", "least_change_taken_as_resolved": "7%"}, "dielectric constant κ": {"bar": "missed, with an error in a change of 37% (45% among films), against a bar of 15% and 90% for predicting no change", "least_change_taken_as_resolved": "57%"}, "mean bond length": {"bar": "missed, with an error in a change of 2.7% among films, against a bar of 2% and 22% for predicting no change", "least_change_taken_as_resolved": "4%"}, "mean coordination number": {"bar": "missed, with an error in a change of 13% (15% among films), against a bar of 10% and 69% for predicting no change", "least_change_taken_as_resolved": "17%"}}}, "atoms_in_the_cell": {"In": 18, "O": 61, "Sn": 17}, "density_g_per_cm3": 6.665, "youngs_modulus_gpa": 114.598, "mean_coordination": 5.629, "mean_bond_length_angstrom": 2.11, "formation_energy_ev_per_atom": -1.766, "bulk_modulus_gpa": 109.028, "shear_modulus_gpa": 43.251, "failures": [], "structure_from_the_learned_potential": {"cubic_cell_side_angstrom": 10.822, "positions_angstrom": {"In": [[5.347, 0.933, 3.165], [4.702, 7.332, 0.046], [8.447, 6.219, 10.447], [6.946, 9.438, 1.289], [3.739, 6.953, 3.261], [9.513, 8.629, 7.612], [5.304, 3.266, 10.37], [0.251, 5.228, 7.934], [0.432, 0.644, 6.901], [8.873, 0.477, 4.102], [2.466, 7.989, 8.376], [2.341, 5.156, 5.699], [4.724, 5.399, 8.079], [4.003, 3.856, 2.482], [6.457, 8.64, 8.274], [9.92, 9.059, 1.974], [1.878, 2.534, 10.041], [8.293, 0.922, 10.092]], "O": [[3.949, 4.081, 6.688], [2.231, 6.071, 7.628], [0.906, 3.777, 6.521], [0.657, 1.073, 8.875], [9.736, 1.604, 5.818], [2.333, 7.048, 4.733], [4.311, 2.544, 4.176], [10.49, 9.751, 5.993], [8.098, 10.27, 8.174], [6.375, 5.338, 6.568], [4.111, 5.071, 10.096], [3.89, 5.039, 4.224], [1.872, 6.144, 2.014], [6.243, 1.254, 10.34], [1.14, 4.428, 9.668], [2.378, 8.978, 6.504], [8.22, 9.251, 3.187], [8.9, 2.233, 0.782], [3.797, 2.066, 9.478], [6.796, 2.751, 6.234], [5.569, 2.805, 1.559], [7.311, 1.247, 2.869], [9.255, 2.878, 3.425], [2.579, 7.296, 10.345], [10.333, 0.313, 2.722], [4.833, 7.375, 8.697], [6.827, 7.337, 0.852], [0.148, 5.224, 4.36], [8.726, 9.991, 0.352], [5.884, 7.184, 3.895], [0.867, 1.286, 0.55], [8.128, 7.942, 5.838], [9.065, 4.626, 6.073], [10.592, 7.761, 3.705], [3.315, 0.897, 2.416], [5.513, 8.866, 6.346], [9.877, 7.038, 0.973], [4.789, 5.794, 1.759], [1.091, 2.436, 3.812], [7.57, 4.801, 1.064], [1.854, 9.969, 3.815], [2.688, 3.581, 0.962], [8.651, 6.039, 3.291], [5.46, 0.405, 7.73], [5.673, 9.377, 10.3], [0.919, 9.291, 1.031], [0.488, 9.005, 8.826], [7.327, 10.75, 5.356], [10.63, 7.034, 6.595], [9.187, 5.028, 8.815], [6.544, 4.251, 3.583], [3.824, 8.374, 1.778], [8.148, 7.599, 8.859], [8.267, 2.185, 8.331], [2.358, 0.964, 6.286], [5.725, 9.736, 2.933], [10.793, 4.149, 1.479], [3.421, 9.927, 8.507], [2.948, 10.535, 0.009], [6.434, 4.427, 9.09], [4.29, 0.05, 4.803]], "Sn": [[9.306, 6.486, 5.122], [3.966, 10.249, 6.607], [2.601, 1.165, 4.321], [6.703, 8.882, 4.637], [7.757, 4.14, 7.609], [10.709, 5.887, 2.426], [10.399, 3.373, 5.044], [5.428, 4.0, 5.307], [7.274, 0.967, 7.05], [6.752, 6.033, 2.486], [10.64, 2.21, 1.977], [2.626, 9.901, 1.915], [1.065, 8.539, 5.081], [7.588, 3.068, 2.126], [2.265, 5.416, 0.173], [1.004, 10.379, 10.169], [4.62, 0.224, 9.693]]}}, "structure_relaxed_by_dft": {"cubic_cell_side_angstrom": 10.803, "positions_angstrom": {"In": [[5.346, 0.941, 3.162], [4.688, 7.319, 0.04], [8.418, 6.2, 10.423], [6.935, 9.43, 1.28], [3.728, 6.941, 3.255], [9.492, 8.618, 7.592], [5.304, 3.264, 10.364], [0.257, 5.226, 7.926], [0.419, 0.644, 6.888], [8.873, 0.452, 4.107], [2.467, 7.973, 8.362], [2.336, 5.137, 5.686], [4.693, 5.388, 8.061], [3.968, 3.838, 2.477], [6.444, 8.63, 8.26], [9.906, 9.044, 1.964], [1.871, 2.522, 10.009], [8.306, 0.933, 10.063]], "O": [[3.936, 4.048, 6.677], [2.243, 6.049, 7.614], [0.895, 3.761, 6.522], [0.645, 1.07, 8.857], [9.695, 1.605, 5.82], [2.321, 7.03, 4.725], [4.3, 2.538, 4.185], [10.453, 9.744, 5.957], [8.112, 10.27, 8.163], [6.358, 5.337, 6.553], [4.094, 5.057, 10.082], [3.883, 5.029, 4.215], [1.877, 6.13, 2.023], [6.246, 1.255, 10.325], [1.126, 4.419, 9.648], [2.371, 8.961, 6.492], [8.209, 9.213, 3.185], [8.887, 2.231, 0.784], [3.795, 2.072, 9.454], [6.772, 2.745, 6.22], [5.553, 2.778, 1.576], [7.319, 1.233, 2.881], [9.247, 2.895, 3.414], [2.552, 7.286, 10.33], [10.329, 0.314, 2.719], [4.816, 7.364, 8.678], [6.821, 7.326, 0.847], [0.154, 5.208, 4.355], [8.729, 9.985, 0.35], [5.869, 7.166, 3.892], [0.861, 1.28, 0.548], [8.108, 7.913, 5.835], [9.034, 4.617, 6.051], [10.571, 7.748, 3.692], [3.306, 0.909, 2.409], [5.498, 8.846, 6.335], [9.865, 7.023, 0.955], [4.783, 5.774, 1.75], [1.097, 2.438, 3.817], [7.558, 4.779, 1.055], [1.855, 9.951, 3.813], [2.664, 3.554, 0.959], [8.636, 6.026, 3.281], [5.46, 0.406, 7.715], [5.667, 9.364, 10.281], [0.926, 9.265, 1.032], [0.483, 8.992, 8.801], [7.313, 10.723, 5.352], [10.627, 7.029, 6.58], [9.173, 5.03, 8.791], [6.546, 4.243, 3.582], [3.824, 8.36, 1.767], [8.131, 7.588, 8.846], [8.263, 2.205, 8.315], [2.351, 0.96, 6.284], [5.709, 9.721, 2.922], [10.782, 4.152, 1.463], [3.406, 9.92, 8.497], [2.947, 10.531, 0.009], [6.427, 4.437, 9.082], [4.289, 0.046, 4.793]], "Sn": [[9.293, 6.468, 5.115], [3.954, 10.232, 6.597], [2.6, 1.164, 4.319], [6.69, 8.864, 4.629], [7.74, 4.136, 7.596], [10.688, 5.882, 2.422], [10.377, 3.363, 5.04], [5.418, 3.994, 5.297], [7.273, 0.974, 7.036], [6.74, 6.021, 2.478], [10.627, 2.214, 1.97], [2.627, 9.888, 1.913], [1.058, 8.52, 5.074], [7.577, 3.057, 2.131], [2.251, 5.401, 0.177], [0.999, 10.358, 10.155], [4.617, 0.233, 9.67]]}}, "run_times": ["melt and quench on the learned potential PET-MAD-S 1.6, 3 runs (96 to 99 atoms): 2,203 to 3,297 s each on 16 vCPUs (AMD EPYC, Intel Xeon).", "r²SCAN+rVV10 relaxation in VASP, 6 runs (96 to 99 atoms): 443 to 1,543 s each on 16 vCPUs (AMD EPYC, Intel Xeon).", "r²SCAN response to a field in VASP, 4 runs (96 to 99 atoms): 1,571 to 3,548 s each on 16 vCPUs (AMD EPYC, Intel Xeon).", "r²SCAN+rVV10 force constants in VASP, 4 runs (96 to 99 atoms): 749 to 1,683 s each on 16 vCPUs (AMD EPYC, Intel Xeon).", "r²SCAN+rVV10 elastic constants in VASP, 6 runs (96 to 99 atoms): 1,162 to 3,193 s each on 16 vCPUs (AMD EPYC, Intel Xeon).", "HSE06 levels in VASP, 4 runs (96 to 99 atoms): 212 to 300 s each on 16 vCPUs (AMD EPYC, Intel Xeon).", "r²SCAN optical spectrum in VASP, 4 runs (96 to 99 atoms): 1,109 to 1,548 s each on 16 vCPUs (AMD EPYC, Intel Xeon).", "melt and quench on the learned potential PET-MAD-S 1.6, 2 runs (96 atoms): 10,281 to 11,883 s each on 4 vCPUs (AMD EPYC).", "melt and quench on the learned potential PET-MAD-S 1.6 (with VASP's single points, to correct its pressure) (99 atoms): 3,825 s on 16 vCPUs (AMD EPYC)."]}